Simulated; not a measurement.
{"formula": "SrCr2F6", "space_group": "C2/m", "property": "orbital make-up of the electronic states", "method": {"name": "r²SCAN+U (U = 1 eV on Cr), with Löwdin's projections of the states", "program": "our DFT code", "known_error": "In our tests on eleven compounds of Cr to Ni, VASP's U, which acts on other orbitals than our DFT code's, gave the d states 1 to 9 points more of the valence edge, in one made the lowest empty state another band's, and moved the d states' centre up by up to 0.4 eV and the anion's p down by up to 0.6 in the five where those were compared, while another choice of orbitals often changes a share by 10 to 60% of itself."}, "notes": ["Our DFT code projects the states on free atoms' orbitals, made orthogonal by Löwdin's method, and our own script averages over energy, so counts and shares are approximate.", "A shell's centre is the mean energy of the middle 80% of its filled states, over all its element's atoms, and its marks are the means around their 10% and 90% points. Its count includes its share of the bonds, so a formally empty shell has one too.", "What a shell has below the lowest energy that is counted, as in the 2s bands of N, O and F, is left out, so its count can be short.", "Energies are from the valence-band top, and states are counted down to −12 eV. A shell may have gaps between its marks, so its centre is a mean and needn't be a level. Weight in a distant band can pull a mark far out, and the centre too.", "The U lowers the filled states of the shell that it acts on and raises the empty ones, so these figures depend on its size.", "The shares of the highest filled and the lowest empty state are means over any states that are degenerate with them. Those within 0.3 eV can differ, since a flatter band nearby can outweigh that state.", "The rest of the states lies in shells that aren't named, such as most elements' outer s, or in no orbital, as between the atoms. Most metals' empty p shells aren't projected on, so their neighbours' counts and shares take in part of that weight.", "The empty d shell of Sr is projected on for the shares, and not for the counts.", "The d shell of Sr is wide enough to take in part of the neighbours' states, so its weight in the filled states can be too high.", "The remaining notes are on the crystal's structure and ground state.", "In our tests on five chlorides and bromides, the gap in r²SCAN with a U was up to 1.5 eV too narrow. We have tested no fluoride, whose gap may be several eV too narrow.", "r²SCAN+U can choose the wrong magnetic order, or give one to a crystal that really has none."], "caution": "The crystal's structure or ground state is in some doubt; see the notes after the results.", "structure": {"cell": {"a": 5.936, "b": 9.096, "c": 5.14, "beta": 94.42}, "sites": [["Sr", "2a", 0, 0, 0], ["Cr", "4h", 0, 0.3325, 0.5], ["F", "4i", 0.3561, 0, 0.2876], ["F", "8j", 0.1556, 0.1824, 0.7218]], "relaxed_in": "r²SCAN+U (U = 1 eV on Cr)", "starting_structure": "a calculated one from the Alexandria database"}, "values": {"filled_shells": {"Cr 3d": {"electrons_per_atom": 4.3, "centre_eV": -1.64, "lower_mark_eV": -6.4, "upper_mark_eV": 0.0}, "F 2p": {"electrons_per_atom": 5.7, "centre_eV": -5.98, "lower_mark_eV": -7.2, "upper_mark_eV": -4.9}}, "shares_within_0.3_eV_of_the_valence_band_top_percent": {"Cr 3d": 81, "F 2p": 12, "Sr 4d": 1, "the rest": 6}, "shares_within_0.3_eV_of_the_conduction_band_bottom_percent": {"Cr 3d": 79, "F 2p": 13, "Sr 4d": 1, "the rest": 7}, "shares_of_the_highest_filled_state_percent": {"Cr 3d": 83, "F 2p": 10, "the rest": 7}, "shares_of_the_lowest_empty_state_percent": {"Cr 3d": 78, "F 2p": 12, "Sr 4d": 2, "the rest": 8}}, "ground_state": {"method": "r²SCAN+U", "program": "our DFT code", "energy_above_hull_meV_per_atom": 71, "magnetic_order": "antiferromagnetic"}, "notes_on_the_results": {"notes": ["The remaining notes are on the crystal's structure and ground state.", "The lowest calculated mixture of competing phases rests on the fitted energy of Cr, with which that metal's compounds are usually off by 0.1 eV for each of its atoms, and seldom by over 0.3. Alloys and other metal-rich compounds of Cr are left out in r²SCAN+U, and one of them might lower the mixture.", "The electrons with a U may settle in several states, and this is the lowest that a search found in this cell."]}, "run_times": {"this_property": ["Our DFT code, r²SCAN+U single point with density of states, 2 runs (18 atoms, 75 k-points, 660-point k-mesh for the density of states, spin-polarised): 72 to 91 s each on 16 vCPUs.", "Of these, the runs added for the analysis of the shells (methods run: r²SCAN+U) used 24 vCPU-minutes.", "Of these, the runs added for the analysis of the band edges (methods run: r²SCAN+U) used 19 vCPU-minutes.", "A calculation may also rest on runs that weren't added for it."]}}